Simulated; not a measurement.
{"fragment": "SiCl2I2", "formula": "SiCl2I2", "face": "CsCl-type RuSi(110)", "about": "Part of a network of reactions for the thermal atomic layer deposition of RuSi on itself. The slab was cut from the crystal at rev-vdW-DF2's lattice (a = 2.931 Å), and is 6.3 Å thick, with its lowest 50% of atoms held and Ru and Si outermost. In rev-vdW-DF2 it had the lowest surface energy of 8 endings of 5 low-index faces that aren't polar, each in its smallest cell, at chemical potentials midway between those of the film's equilibria with its two neighbouring solids. In rev-vdW-DF2's tests of this slab with Cl, CO and an adatom, a finer k-mesh than the energies' moved an energy of adsorption by up to 0.03 eV (1.5%), a wider cell (where the site was the same) by 0.02 eV (1.1%), and more held layers by 0.04 eV (2.2%), where the percentages are of those energies' mean size. The film is taken to be this form of the crystal, though it may grow in another, or be amorphous.", "method": "Plane-wave PAW DFT. rev-vdW-DF2 made the structures and vibrations, from starts that learned potentials proposed, and r²SCAN+rVV10, optB88-vdW and RPBE are single points on those structures. optB88-vdW is close kin to rev-vdW-DF2, so their agreement shows little, and RPBE has no dispersion, so it binds large fragments too weakly. A star marks what is adsorbed. Each fragment is alone in its cell on a clean face, where a film that grows is crowded and rough. Energies are electronic, with no zero-point energy unless they say so. The slab is Ru32Si32, with its lowest 32 atoms held, in a cell of 0.97 nm² by 25 Å, with a dipole correction. Its k-mesh is 2×2 shifted for structures and 3×3 for energies, which are extrapolated from a Gaussian smearing of 0.2 eV. Each energy had a search for lower electronic states. rev-vdW-DF2's also tested for a magnet, and the other methods have spin only where it found one. Free molecules and solids were relaxed in rev-vdW-DF2 too, in cells and meshes of their own, and each method has one cutoff for them and the slab. Atoms count as bonded within 1.22 times the sum of their covalent radii plus 0.1 Å, and hollows of different stacking aren't told apart. Wavenumbers are with the slab held still, so by the reduced mass the stretch of a bond to one of its atoms is too low, by up to about half where that atom is much the lighter.", "search": "The learned potential PET-MAD relaxed 112 starts, which were made by bringing the free molecule down onto the face, so a form that lies behind a barrier isn't among them. It then tried 96 changes to the lowest. Another learned potential relaxed 144 more starts. DFT relaxed 5 of the proposed structures.", "known_errors": ["Against 9 binding energies of H, O and small molecules on Ru, Rh and Ir, derived from measurements, the mean absolute error was 0.33 eV (29% of the mean size) in rev-vdW-DF2, 0.49 (43%) in r²SCAN+rVV10, 0.33 (29%) in optB88-vdW and 0.29 (25%) in RPBE. In rev-vdW-DF2, all of them were too strong. RPBE's error is mostly that of NH₃ and two alkanes, which it binds too weakly or not at all. In rev-vdW-DF2, 7 differences between them of over 0.2 eV (0.61 on average) were 25% off, and 100% had the right sign. So rev-vdW-DF2 missed our pass mark (0.2 eV and 25%, with differences under 50% off and 85% right in sign). Trends between faces are barely tested. No measured case had a halogen, a precursor or a large ligand, or was on Mo or a compound.", "A random 75 early fragments were searched again, about three times as hard and from another seed. In rev-vdW-DF2 that found a state over 0.1 eV lower (3% of a mean formation energy) in 6 of them, by at most 0.8 eV. The larger ones among them had had about 50 to 65 starts on PET-MAD, where later ones have 112."], "first_starts_that_became_something_else_on_PET-MAD": {"SiCl2I* + I*": 21}, "adsorption_energy_eV": {"reaction": "SiCl2I2(g) → SiCl2I2*", "rev-vdW-DF2": -1.09, "r²SCAN+rVV10": -1.16, "optB88-vdW": -1.09, "RPBE": 0.2, "range": "1.36 eV, 154% of their mean size (0.07 eV without RPBE)", "signs": "differ, but only by RPBE's"}, "formation_energy_eV": {"reaction": "2 HCl(g) + SiH4(g) + 2 HI(g) → SiCl2I2* + 4 H2(g)", "rev-vdW-DF2": -3.95, "r²SCAN+rVV10": -4.15, "optB88-vdW": -4.04, "RPBE": -2.3, "range": "1.85 eV, 51% of their mean size (0.20 eV without RPBE)", "signs": "agree"}, "desorption": {"about": "Whole, by detailed balance with an ideal gas, assuming that every collision sticks with no barrier, on 15 sites a nm². It may react sooner. The adsorbate's atoms vibrate harmonically on a rigid slab, with imaginary modes and those under 50 cm⁻¹ raised to that, which understates the entropy of what is loosely bound.", "°C": [200, 300, 400], "rev-vdW-DF2_zero_point_change_on_adsorbing_eV": 0.01, "free_energy_of_adsorption_at_10_Pa_eV": {"rev-vdW-DF2": [0.25, 0.51, 0.77], "r²SCAN+rVV10": [0.17, 0.43, 0.69], "optB88-vdW": [0.25, 0.51, 0.77]}, "log10_rate_constant_per_s": {"rev-vdW-DF2": [6.3, 8.1, 9.3], "r²SCAN+rVV10": [5.4, 7.4, 8.8], "optB88-vdW": [6.3, 8.1, 9.3], "range": [0.9, 0.7, 0.5]}, "unbound_at_this_structure_or_too_weakly_bound_for_a_rate_in": ["RPBE"]}, "in_rev-vdW-DF2": {"bonded": "I to 1 Ru (×2)", "bonds_to_the_slab_Å": {"I4–Ru(s)": [2.8], "I5–Ru(s)": [2.81]}, "own_bonds_Å": {"Cl1–Si2": 2.06, "Si2–Cl3": 2.05, "Si2–I4": 2.52, "Si2–I5": 2.52}, "bader_charge_e": 0.07, "bader_charges_e": {"Cl1": -0.71, "Si2": 1.97, "Cl3": -0.72, "I4": -0.23, "I5": -0.23}, "work_function_eV": {"clean": 5.14, "with_it": 4.45}, "d_band_centre_of_the_bonded_atoms_when_clean_eV": -1.33, "largest_move_of_a_slab_atom_Å": 0.1, "wavenumbers_cm-1": "24 26 27 37 62 64 86 97 112 118 133 215 346 502 558", "poses_and_their_eV_above_it_on_the_structures_mesh": [["I to 1 Ru (×2)", 0.0], ["I to 1 Ru (×2)", 0.05], ["I to 1 Ru", 0.25]], "structure_Å": "Cl1 0.00 0.00 5.83; Si2 0.41 -0.29 3.83; Cl3 2.08 -1.47 3.63; I4 -1.53 -1.41 2.69; I5 0.84 1.92 2.70; Ru(s) -1.08 -1.04 -0.05; Ru(s) 0.64 1.39 -0.05"}, "doubts": ["Some of these results are doubtful; see the notes after them."], "notes_on_the_results": {"doubts": ["In DFT 1 of its 5 starts didn't stay whole, and the lowest of those became SiCl2I* + I*, so this minimum may be a high and short-lived one, whose energy is no guide to how strongly the face binds it."]}, "run_times": ["a search for a fragment's poses with the learned potential PET-MAD (69 atoms): 442 s on 16 vCPUs (AMD EPYC).", "relaxations with a learned potential, and not DFT (69 atoms): 14 s on one shared H100.", "rev-vdW-DF2 relaxation of a slab, 6 runs (64 to 69 atoms): 22 to 237 s each on 16 vCPUs (AMD EPYC, Intel Xeon).", "rev-vdW-DF2 single point on a slab, with a search for lower electronic states, 3 runs (64 to 69 atoms): 13 to 185 s each on 16 vCPUs (AMD EPYC).", "r²SCAN+rVV10 single point on a slab, with a search for lower electronic states, 2 runs (64 to 69 atoms): 79 to 115 s each on 16 vCPUs (AMD EPYC).", "optB88-vdW single point on a slab, with a search for lower electronic states, 2 runs (64 to 69 atoms): 22 to 27 s each on 16 vCPUs (AMD EPYC).", "RPBE single point on a slab, with a search for lower electronic states, 2 runs (64 to 69 atoms): 19 to 42 s each on 16 vCPUs (AMD EPYC, Intel Xeon).", "rev-vdW-DF2 force constants of an adsorbate by finite differences in the DFT code (69 atoms): 623 s on 16 vCPUs (Intel Xeon)."]}